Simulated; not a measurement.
{"material": "amorphous B₀.₅Hf₀.₅O₁.₀₇N₀.₄₆ on GaN", "family": "amorphous insulators on GaN and silicon carbide", "design": {"channel": "GaN", "host": "Hf", "guest": "B", "share": 0.5, "nitrogen": 0.3}, "what": "one cell of amorphous B₀.₅Hf₀.₅O₁.₀₇N₀.₄₆", "formula": "Hf23B23N21O49", "method": "Quenched from the melt with the learned potential PET-MAD, which also gave the vibrations, and relaxed with its cell in r²SCAN (our DFT code). The gap with vibrations is from one snapshot, so its difference from the gap at rest is noisy. A gap is at Γ. It passes over one filled level for every 20 anions, and up to as many empty ones that are spread over fewer than ten atoms. The optical permittivity is from r²SCAN in VASP.", "check_against_measurements": {"summary": "Barriers for holes were compared with 18 photoemission values from three groups, mostly of simple oxides on GaN. A change of insulator within one group's values was 0.63 eV off, against 1.03 eV for predicting no change, but among the metal oxides alone it was hardly better than predicting no change. Barriers for electrons failed the same check (1.6 eV off, no better than no change), and oxynitrides, the interface's own dipole and the other properties are unchecked.", "properties": {"barrier for holes": {"bar": "missed, with an error in a change of 0.63 eV, where 0.5 was allowed and predicting no change gives 1.03", "least_change_taken_as_resolved": "0.65 eV"}}, "failed": {"barrier for electrons": "an error in a change of 1.63 eV, against a bar of 0.50 and 1.60 for predicting no change"}}, "known_limit": "Against 12 measured cases on GaN and SiC, ten of this method's conduction edges were within about 0.8 eV, as often high as low. MgO's was about 3 eV too low, and that of an oxide of Al and Ti 1.5 eV too high. So a change in the barrier for electrons between insulators was no better than predicting none.", "caveats": ["By our own rule, a cell is partly crystallised if its cations' strongest Bragg peak is over half a perfect crystal's. Glassy ones have 0.15 to 0.4 of it, and some lie between.", "The hybrid's gaps of these glasses can miss those of real films by about 2 eV either way. Silica's is 9.9 eV against a measured 8.9 (Afanas'ev and Stesmans, 2000), and MgO's barriers on GaN are 2.3 eV for holes and 0.1 for electrons, against a measured 1.2 and 2.8 (Supardan and colleagues, 2019)."], "quench_ps": 13.8, "partly_crystallised": false, "density_g_cm3": 5.833, "optical_permittivity_zz": 3.519, "gap_ev": {"r2scan": 3.57, "hse06": 4.479, "dielectric_dependent_pbe0": 5.533, "dielectric_dependent_pbe0_with_vibrations": 5.243}, "cations": {"B": {"anions_around": 3.0, "median_bond_angstrom": 1.421}, "Hf": {"anions_around": 5.652, "median_bond_angstrom": 2.094}}, "largest_force_left_ev_angstrom": 0.044, "structure_from_learned_potential": {"lattice_angstrom": [[11.685, 0.0, 0.0], [0.0, 11.685, 0.0], [0.0, 0.0, 11.685]], "sites_fractional": [["N", 0.293, 0.4743, 0.3202], ["O", 0.9512, 0.2243, 0.8874], ["N", 0.9221, 0.892, 0.2947], ["O", 0.4951, 0.4592, 0.0581], ["N", 0.4945, 0.3236, 0.4784], ["O", 0.882, 0.6043, 0.9224], ["O", 0.8557, 0.4092, 0.8603], ["Hf", 0.1297, 0.8219, 0.7298], ["O", 0.7856, 0.9578, 0.512], ["O", 0.1049, 0.9798, 0.4379], ["O", 0.0784, 0.1201, 0.1917], ["N", 0.0064, 0.8639, 0.5901], ["O", 0.4956, 0.8049, 0.5619], ["N", 0.1911, 0.2808, 0.2677], ["B", 0.1092, 0.9054, 0.5267], ["O", 0.3205, 0.472, 0.8567], ["Hf", 0.6114, 0.5604, 0.1161], ["B", 0.2674, 0.3741, 0.2411], ["O", 0.9502, 0.3597, 0.1918], ["Hf", 0.3543, 0.4249, 0.4858], ["O", 0.0948, 0.7816, 0.9002], ["Hf", 0.6761, 0.0735, 0.4421], ["Hf", 0.6515, 0.3763, 0.506], ["B", 0.7202, 0.6693, 0.3009], ["Hf", 0.8471, 0.9183, 0.6783], ["Hf", 0.8409, 0.85, 0.1485], ["B", 0.8117, 0.6931, 0.716], ["O", 0.9505, 0.2888, 0.6028], ["O", 0.7449, 0.3606, 0.3605], ["B", 0.3388, 0.5846, 0.2711], ["B", 0.1916, 0.5566, 0.3384], ["B", 0.5665, 0.7332, 0.962], ["O", 0.1238, 0.7638, 0.1473], ["O", 0.6867, 0.9496, 0.7337], ["Hf", 0.4063, 0.2065, 0.5854], ["Hf", 0.0021, 0.0467, 0.3212], ["B", 0.8502, 0.5235, 0.84], ["O", 0.733, 0.218, 0.5208], ["N", 0.5249, 0.7185, 0.0741], ["O", 0.5768, 0.0606, 0.9814], ["Hf", 0.84, 0.26, 0.7543], ["N", 0.6969, 0.5487, 0.2843], ["B", 0.7509, 0.5042, 0.6495], ["N", 0.3413, 0.3586, 0.6596], ["N", 0.173, 0.9812, 0.7699], ["B", 0.9501, 0.4663, 0.2328], ["O", 0.9808, 0.564, 0.1791], ["O", 0.0534, 0.2153, 0.4075], ["N", 0.7325, 0.722, 0.4102], ["Hf", 0.8927, 0.2787, 0.4348], ["B", 0.7224, 0.6678, 0.5202], ["B", 0.9861, 0.5642, 0.4004], ["B", 0.7055, 0.3305, 0.0778], ["N", 0.9048, 0.4771, 0.3568], ["N", 0.5932, 0.2819, 0.0946], ["O", 0.2916, 0.0807, 0.6251], ["O", 0.7353, 0.4432, 0.0662], ["Hf", 0.0624, 0.6305, 0.0403], ["N", 0.9271, 0.7805, 0.0085], ["O", 0.729, 0.7306, 0.1987], ["B", 0.2254, 0.7389, 0.1917], ["Hf", 0.2285, 0.4277, 0.999], ["O", 0.421, 0.2925, 0.9696], ["O", 0.2453, 0.7051, 0.7398], ["O", 0.79, 0.2456, 0.0707], ["O", 0.5719, 0.4535, 0.8207], ["Hf", 0.4411, 0.3504, 0.8121], ["B", 0.0218, 0.8514, 0.9626], ["O", 0.3451, 0.5736, 0.5563], ["O", 0.484, 0.1918, 0.7396], ["O", 0.6218, 0.6209, 0.9313], ["O", 0.0985, 0.5202, 0.394], ["O", 0.1228, 0.2697, 0.0623], ["Hf", 0.0443, 0.0835, 0.8463], ["O", 0.5024, 0.0586, 0.5144], ["B", 0.1311, 0.2224, 0.1708], ["O", 0.8566, 0.129, 0.3652], ["Hf", 0.3905, 0.9302, 0.5821], ["N", 0.2402, 0.6566, 0.2871], ["O", 0.9138, 0.0665, 0.7365], ["Hf", 0.1327, 0.3086, 0.6285], ["O", 0.1244, 0.4697, 0.6711], ["O", 0.5724, 0.8163, 0.8853], ["O", 0.4641, 0.9437, 0.7319], ["Hf", 0.5818, 0.0621, 0.8177], ["N", 0.7027, 0.5471, 0.5443], ["Hf", 0.8815, 0.8141, 0.4432], ["O", 0.739, 0.3858, 0.6627], ["N", 0.8632, 0.7728, 0.7958], ["B", 0.1635, 0.2587, 0.3853], ["N", 0.2351, 0.2847, 0.4811], ["Hf", 0.5828, 0.8023, 0.7084], ["O", 0.7055, 0.1786, 0.7968], ["O", 0.4388, 0.6174, 0.2233], ["O", 0.2252, 0.583, 0.057], ["O", 0.0241, 0.9662, 0.9697], ["O", 0.2171, 0.8681, 0.5658], ["B", 0.7768, 0.4737, 0.3324], ["B", 0.884, 0.7233, 0.9057], ["Hf", 0.6669, 0.1166, 0.1135], ["B", 0.4282, 0.717, 0.1436], ["O", 0.7813, 0.9907, 0.0957], ["B", 0.5797, 0.5696, 0.8297], ["N", 0.8095, 0.5708, 0.7338], ["N", 0.1586, 0.1897, 0.7511], ["Hf", 0.9566, 0.3436, 0.0152], ["O", 0.9686, 0.667, 0.4413], ["O", 0.3121, 0.3802, 0.139], ["O", 0.5462, 0.6378, 0.7431], ["Hf", 0.2702, 0.5449, 0.7055], ["B", 0.2109, 0.0831, 0.7151], ["O", 0.3303, 0.7793, 0.1478], ["N", 0.0619, 0.4664, 0.9646], ["B", 0.4994, 0.3422, 0.0464], ["N", 0.7557, 0.7447, 0.6176], ["O", 0.6376, 0.0789, 0.2821]]}, "structure_after_r2scan": {"lattice_angstrom": [[11.298, -0.41, -0.382], [-0.41, 11.604, 0.341], [-0.382, 0.341, 11.832]], "sites_fractional": [["N", 0.2963, 0.4912, 0.323], ["O", 0.968, 0.2242, 0.8794], ["N", 0.9142, 0.8821, 0.2947], ["O", 0.4947, 0.4568, 0.0531], ["N", 0.4916, 0.3319, 0.4713], ["O", 0.8842, 0.5961, 0.9243], ["O", 0.8544, 0.4003, 0.8622], ["Hf", 0.1271, 0.8145, 0.7358], ["O", 0.7758, 0.9504, 0.5051], ["O", 0.0847, 0.9839, 0.4479], ["O", 0.0808, 0.1186, 0.1984], ["N", 0.9909, 0.8514, 0.5954], ["O", 0.4823, 0.8168, 0.5484], ["N", 0.1972, 0.2855, 0.2783], ["B", 0.0921, 0.9016, 0.5331], ["O", 0.3275, 0.4648, 0.8564], ["Hf", 0.6145, 0.56, 0.1236], ["B", 0.2764, 0.3849, 0.2545], ["O", 0.9644, 0.3558, 0.185], ["Hf", 0.3653, 0.4455, 0.4942], ["O", 0.0887, 0.7774, 0.9025], ["Hf", 0.6674, 0.0699, 0.4333], ["Hf", 0.6558, 0.3854, 0.4764], ["B", 0.709, 0.6501, 0.3206], ["Hf", 0.8374, 0.9174, 0.6745], ["Hf", 0.8337, 0.8397, 0.1466], ["B", 0.7909, 0.6885, 0.7219], ["O", 0.9597, 0.2919, 0.6014], ["O", 0.75, 0.3384, 0.3361], ["B", 0.3528, 0.5987, 0.267], ["B", 0.2028, 0.5796, 0.3374], ["B", 0.575, 0.7389, 0.9532], ["O", 0.1466, 0.7765, 0.1293], ["O", 0.6753, 0.9498, 0.7161], ["Hf", 0.4092, 0.2133, 0.5854], ["Hf", 0.9872, 0.0472, 0.3191], ["B", 0.8455, 0.5161, 0.8427], ["O", 0.7317, 0.2153, 0.5122], ["N", 0.5474, 0.7269, 0.067], ["O", 0.5654, 0.0523, 0.9778], ["Hf", 0.8428, 0.2576, 0.7477], ["N", 0.687, 0.5251, 0.3153], ["B", 0.7291, 0.4966, 0.654], ["N", 0.357, 0.3678, 0.6606], ["N", 0.1677, 0.9786, 0.763], ["B", 0.9681, 0.4603, 0.2257], ["O", 0.0094, 0.5621, 0.1772], ["O", 0.0497, 0.209, 0.4047], ["N", 0.7039, 0.7166, 0.4158], ["Hf", 0.8932, 0.27, 0.4349], ["B", 0.6898, 0.6649, 0.5279], ["B", 0.9876, 0.569, 0.3935], ["B", 0.7063, 0.3321, 0.0823], ["N", 0.9164, 0.4704, 0.3421], ["N", 0.5892, 0.276, 0.0913], ["O", 0.2826, 0.0826, 0.6132], ["O", 0.7366, 0.4488, 0.0873], ["Hf", 0.0826, 0.629, 0.0342], ["N", 0.9211, 0.7782, 0.0108], ["O", 0.7356, 0.7011, 0.2135], ["B", 0.2511, 0.7579, 0.1814], ["Hf", 0.2523, 0.4318, 0.0079], ["O", 0.3948, 0.2884, 0.9828], ["O", 0.2587, 0.7166, 0.7499], ["O", 0.789, 0.2505, 0.0666], ["O", 0.5723, 0.4508, 0.83], ["Hf", 0.4352, 0.3363, 0.8206], ["B", 0.0237, 0.8478, 0.9673], ["O", 0.3516, 0.5947, 0.5531], ["O", 0.48, 0.1842, 0.7471], ["O", 0.6208, 0.6266, 0.9276], ["O", 0.109, 0.5544, 0.3984], ["O", 0.1387, 0.2702, 0.07], ["Hf", 0.0562, 0.0842, 0.8447], ["O", 0.4927, 0.0724, 0.5089], ["B", 0.1403, 0.2239, 0.1804], ["O", 0.8423, 0.1222, 0.3614], ["Hf", 0.3762, 0.937, 0.5676], ["N", 0.2638, 0.6774, 0.2817], ["O", 0.9161, 0.0652, 0.7315], ["Hf", 0.1474, 0.3243, 0.6402], ["O", 0.1446, 0.4838, 0.6789], ["O", 0.5756, 0.8256, 0.8748], ["O", 0.447, 0.9347, 0.7213], ["Hf", 0.5751, 0.0443, 0.8164], ["N", 0.6658, 0.5439, 0.5556], ["Hf", 0.869, 0.807, 0.4451], ["O", 0.7362, 0.3776, 0.6513], ["N", 0.8451, 0.7695, 0.8004], ["B", 0.161, 0.2662, 0.3915], ["N", 0.2288, 0.3067, 0.489], ["Hf", 0.5652, 0.7983, 0.6984], ["O", 0.7115, 0.1626, 0.7981], ["O", 0.457, 0.6264, 0.2169], ["O", 0.2517, 0.5921, 0.0551], ["O", 0.0406, 0.9632, 0.9697], ["O", 0.203, 0.8614, 0.5663], ["B", 0.7848, 0.4547, 0.318], ["B", 0.8767, 0.7173, 0.9098], ["Hf", 0.6586, 0.11, 0.1108], ["B", 0.4519, 0.7294, 0.1355], ["O", 0.7779, 0.9877, 0.1042], ["B", 0.5656, 0.5665, 0.8369], ["N", 0.7933, 0.5648, 0.7385], ["N", 0.1827, 0.19, 0.7545], ["Hf", 0.9696, 0.3335, 0.012], ["O", 0.9447, 0.6573, 0.438], ["O", 0.3314, 0.3907, 0.1607], ["O", 0.5028, 0.631, 0.7549], ["Hf", 0.3019, 0.5666, 0.7098], ["B", 0.215, 0.0833, 0.71], ["O", 0.3617, 0.7987, 0.139], ["N", 0.0769, 0.4672, 0.9669], ["B", 0.4901, 0.3364, 0.0508], ["N", 0.7278, 0.741, 0.6232], ["O", 0.6182, 0.0674, 0.2741]]}, "run_times": ["r²SCAN and HSE06 on the channel's crystal in our DFT code (4 atoms): 11 s on 16 vCPUs (Intel Xeon).", "melt, quench and vibrations of the glass with PET-MAD, 6 runs (116 atoms): 1,076 to 1,955 s each on 4 vCPUs (Intel Xeon).", "r²SCAN relaxation of the glass in our DFT code, 6 runs (116 atoms): 226 to 968 s each on 16 vCPUs (AMD EPYC, Intel Xeon).", "levels of the glass in our DFT code, once with HSE06 and twice with dielectric-dependent PBE0, 6 runs (116 atoms): 600 to 938 s each on 16 vCPUs (Intel Xeon).", "melt and quench of the insulator on the channel with PET-MAD, 10 runs (297 atoms): 911 to 1,652 s each on 16 vCPUs (Intel Xeon).", "r²SCAN relaxation of the stack in our DFT code, 10 runs (387 atoms): 538 to 1,316 s each on 16 vCPUs (AMD EPYC, Intel Xeon)."]}